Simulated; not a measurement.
{"formula": "GdHoO2Se", "space_group": "P3m1", "property": "electric field gradients and quadrupole couplings", "method": {"name": "r²SCAN", "program": "our DFT code", "known_error": "In our tests on 74 crystals, none a known magnet or with a U, 83 quadrupole couplings lay typically 10% from the measured ones, but small ones can be far off, and in four salts with nearly degenerate d orbitals Fe's Mössbauer splittings were mostly 1.6 to 3 times too large."}, "notes": ["The gradients are for atoms at rest. Vzz is the tensor's principal value of largest size. A coupling is the size of eQVzz/h, for the isotope's tabulated quadrupole moment Q (Stone, IAEA, INDC(NDS)-0833, 2021). A site's number counts its element's sites in the structure's order.", "Spin–orbit coupling is left out, which can move the gradients at and beside Gd. In our tests it moved some heavy elements' by next to nothing, and Bi's in Bi₂Se₃ by over half.", "The gradient at Gd is less sure than the known error says: in our tests on three metals, Gd's was 0.4 to 1.6 times the measured one.", "The gradients are those of the magnetic state, whose order, uneven filling of the orbitals or slight distortion can give a site a gradient or an asymmetry that the structure's symmetry forbids. Where it makes a site's atoms differ, the largest is given. An NQR line leaves out the hyperfine field of that order, which would split it.", "Any hyperfine field from the 4f moments of Ho is left out.", "The remaining notes are on the crystal's structure and ground state.", "Ho is calculated as trivalent, with its 4f electrons held in the core, so their moment and levels are left out. Its PAW file is pslibrary's, regenerated with an added f projector that was set by agreement with VASP.", "The gap in r²SCAN is usually too narrow, but the 4f levels that are left out, above all Pr's and Tb's, can really lie inside a wide gap, and make the real one narrower still.", "r²SCAN can choose the wrong magnetic order, or give one to a crystal that really has none."], "values": {"sites": {"Gd": {"Vzz_1e21_V_per_m2": -0.58, "asymmetry": 0.02, "isotope": "155Gd", "quadrupole_coupling_size_MHz": 17.7, "highest_NQR_line_MHz": 8.87}, "Ho": {"Vzz_1e21_V_per_m2": null}, "O1": {"Vzz_1e21_V_per_m2": -2.02, "asymmetry": 0.0, "Vzz_axis": "along c (towards a neighbouring Gd)", "isotope": "17O", "quadrupole_coupling_size_MHz": 1.25, "highest_NQR_line_MHz": 0.376}, "O2": {"Vzz_1e21_V_per_m2": -1.61, "asymmetry": 0.01, "Vzz_axis": "along c (towards a neighbouring Ho)", "isotope": "17O", "quadrupole_coupling_size_MHz": 0.998, "highest_NQR_line_MHz": 0.299}, "Se": {"Vzz_1e21_V_per_m2": 6.07, "asymmetry": 0.0}}}, "structure": {"cell": {"a": 3.846, "c": 6.816}, "sites": [["Gd", "1a", 0, 0, 0], ["Ho", "1b", "1/3", "2/3", 0.4187], ["O", "1a", 0, 0, 0.3393], ["O", "1b", "1/3", "2/3", 0.0892], ["Se", "1c", "2/3", "1/3", 0.7061]], "relaxed_in": "r²SCAN", "starting_structure": "a calculated one from the Open Quantum Materials Database"}, "ground_state": {"method": "r²SCAN", "program": "our DFT code", "energy_above_hull_meV_per_atom": 4, "magnetic_order_without_the_4f_moments_of_Ho": "antiferromagnetic"}, "notes_on_the_results": {"notes": ["In 10²¹ V/m², Vzz comes out as −0.61 (asymmetry 0.00) at Ho. That isn't given as a value, since the 4f electrons are frozen as a round shell, which leaves out their own gradient.", "By Löwdin's projections, O1's p orbital along the axis of Vzz holds 1.68 electrons, and the two across it 1.65 each on average; O2's p orbital along the axis of Vzz holds 1.68 electrons, and the two across it 1.64 each on average. These counts move charge from anions to cations, so they compare only between sites with like neighbours, and to about 0.03 electron. In our tests an imbalance of under 0.2 electron followed the gradient poorly."]}, "run_times": {"this_property": ["Our DFT code, r²SCAN single point with electric field gradients (20 atoms, 144 k-points, spin-polarised): 94 s on 16 vCPUs (Intel Xeon).", "Our DFT code, r²SCAN single point (20 atoms, 144 k-points, spin-polarised): 86 s on 16 vCPUs (Intel Xeon).", "Together these used 48 vCPU-minutes."]}}